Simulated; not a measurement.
{"formula": "ZnGaAlF6", "space_group": "P312", "property": "orbital make-up of the electronic states", "method": {"name": "r²SCAN, with Löwdin's projections of the states", "program": "our DFT code", "known_error": "In our tests on 61 crystals, our DFT code and VASP agreed within 0.05 eV on a centre and 1 point on a share nine times in ten, but another choice of orbitals often changes a share by 10 to 60% of itself, and typically moves a centre by 0.1 eV, or by 0.3 for an early metal's d and 0.7 for a metal's p."}, "notes": ["Our DFT code projects the states on free atoms' orbitals, made orthogonal by Löwdin's method, and our own script averages over energy, so counts and shares are approximate.", "A shell's centre is the mean energy of the middle 80% of its filled states, over all its element's atoms, and its marks are the means around their 10% and 90% points. Its count includes its share of the bonds, so a formally empty shell has one too.", "What a shell has below the lowest energy that is counted, as in the 2s bands of N, O and F, is left out, so its count can be short.", "In our tests against measurement (in arXiv:1505.05245 and arXiv:2007.11150), r²SCAN put the d states of Zn and Cd 1.6 to 3.2 eV too high.", "Energies are from the valence-band top, and states are counted down to −12 eV, or −17 for Zn 3d and Ga 4s. A shell may have gaps between its marks, so its centre is a mean and needn't be a level. Weight in a distant band can pull a mark far out, and the centre too.", "The shares of the highest filled and the lowest empty state are means over any states that are degenerate with them. Those within 0.3 eV can differ, since a flatter band nearby can outweigh that state.", "The rest of the states lies in shells that aren't named, such as most elements' outer s, or in no orbital, as between the atoms. At the lowest empty state it is so large that the named shells are a poor description. Most metals' empty p shells aren't projected on, so their neighbours' counts and shares take in part of that weight.", "The remaining notes are on the crystal's structure and ground state.", "The gap of a halide in r²SCAN is typically 25 to 35% too narrow, by our tests."], "structure": {"cell": {"a": 5.162, "c": 5.583}, "sites": [["Zn", "1a", 0, 0, 0], ["Ga", "1d", "1/3", "2/3", 0.5], ["Al", "1e", "2/3", "1/3", 0], ["F", "6l", 0.3644, 0.0572, 0.8156]], "relaxed_in": "r²SCAN", "starting_structure": "a calculated one from the Alexandria database"}, "values": {"filled_shells": {"Zn 3d": {"electrons_per_atom": 10.0, "centre_eV": -4.27, "lower_mark_eV": -5.9, "upper_mark_eV": -2.1}, "Ga 4s": {"electrons_per_atom": 1.9, "centre_eV": -1.18, "lower_mark_eV": -5.1, "upper_mark_eV": -0.2}, "Ga 4p": {"electrons_per_atom": 0.4, "centre_eV": -4.25, "lower_mark_eV": -6.0, "upper_mark_eV": -2.7}, "Al 3p": {"electrons_per_atom": 0.5, "centre_eV": -5.13, "lower_mark_eV": -6.0, "upper_mark_eV": -2.5}, "F 2p": {"electrons_per_atom": 5.7, "centre_eV": -4.11, "lower_mark_eV": -6.0, "upper_mark_eV": -2.4}}, "shares_within_0.3_eV_of_the_valence_band_top_percent": {"Ga 4s": 66, "F 2p": 29, "Zn 3d": 1, "Al 3p": 1, "the rest": 2}, "shares_within_0.3_eV_of_the_conduction_band_bottom_percent": {"Ga 4p": 68, "F 2p": 6, "Al 3p": 2, "the rest": 23}, "shares_of_the_highest_filled_state_percent": {"Ga 4s": 65, "F 2p": 32, "Zn 3d": 2, "the rest": 1}, "shares_of_the_lowest_empty_state_percent": {"Ga 4p": 51, "F 2p": 4, "the rest": 45}}, "ground_state": {"method": "r²SCAN", "program": "our DFT code", "energy_above_hull_meV_per_atom": 118, "magnetic_order": "none"}, "run_times": {"this_property": ["Our DFT code, r²SCAN single point with density of states (9 atoms, 180 k-points, 1,690-point k-mesh for the density of states): 13 s on 16 vCPUs (AMD EPYC)."]}}